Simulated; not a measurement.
{"formula": "C6H16Cl2N2O3", "space_group": "P2_1", "property": "piezoelectric response", "method": {"name": "r²SCAN+rVV10, from the Berry phases and stresses of strained cells, the Born charges and the vibrations at Γ, at 0 K, with the response to a field in r²SCAN", "program": "dft", "known_error": "In our tests of r²SCAN on three crystals like wurtzite, d₃₃ was 2 to 20% from the measured one, and a soft crystal's coefficients, or those whose electrons' and atoms' parts largely cancel, can be much further off."}, "notes": ["The H nuclei's zero-point motion is left out, and can change the response greatly where a hydrogen bond is short or a group of atoms turns easily.", "The coefficients are the independent ones of one domain, in Voigt's notation, with x along a and y in the plane of a and b. e is for a held strain, and d for a free crystal.", "The remaining notes are on the crystal's structure and ground state.", "In a crystal of molecules, the gap in r²SCAN+rVV10 was typically 35 to 45% narrower than by G₀W₀ in our tests."], "caution": "Some of these results are doubtful; see the notes after them.", "structure": {"cell": {"a": 7.553, "b": 9.053, "c": 7.795, "beta": 112.93}, "sites": [["C", "2a", 0.0434, 0, 0.4243], ["C", "2a", 0.0734, 0.1379, 0.3237], ["C", "2a", 0.1534, 0.0363, 0.6315], ["C", "2a", 0.3296, 0.1164, 0.6291], ["C", "2a", 0.3989, 0.7983, 0.2063], ["C", "2a", 0.4429, 0.2009, 0.8069], ["H", "2a", 0.0184, 0.5821, 0.2423], ["H", "2a", 0.0516, 0.7102, 0.7193], ["H", "2a", 0.1059, 0.1132, 0.2027], ["H", "2a", 0.1042, 0.9015, 0.3876], ["H", "2a", 0.1915, 0.9364, 0.7163], ["H", "2a", 0.1699, 0.8885, 0.0088], ["H", "2a", 0.2152, 0.5568, 0.5949], ["H", "2a", 0.1972, 0.3152, 0.5089], ["H", "2a", 0.2969, 0.7321, 0.242], ["H", "2a", 0.3419, 0.2437, 0.4084], ["H", "2a", 0.343, 0.2674, 0.8452], ["H", "2a", 0.3532, 0.5372, 0.0531], ["H", "2a", 0.4226, 0.039, 0.5953], ["H", "2a", 0.4221, 0.6467, 0.9128], ["H", "2a", 0.4341, 0.0134, 0.9676], ["H", "2a", 0.4624, 0.8812, 0.3159], ["O", "2a", 0.0476, 0.1375, 0.6916], ["O", "2a", 0.1526, 0.4683, 0.6194], ["O", "2a", 0.3052, 0.8679, 0.0304], ["N", "2a", 0.2415, 0.218, 0.4652], ["N", "2a", 0.4689, 0.5918, 0.0399], ["Cl", "2a", 0.1204, 0.4382, 0.0947], ["Cl", "2a", 0.4195, 0.7252, 0.6548]], "relaxed_in": "r²SCAN+rVV10", "starting_structure": "a measured one from the Crystallography Open Database"}, "values": {"largest_longitudinal_e_C_per_m2": 0.08, "largest_longitudinal_d_pC_per_N": null, "largest_shear_d_pC_per_N": null, "size_of_hydrostatic_d_pC_per_N": null, "largest_longitudinal_g_mV_m_per_N": null, "largest_thickness_coupling_k2_percent": 0.4, "largest_shear_thickness_coupling_k2_percent": null, "largest_clamped_film_e31f_C_per_m2": 0.18, "largest_harvesting_figure_GPa": 0.8, "e_C_per_m2": {"e14": 0.03, "e16": -0.04, "e21": -0.14, "e22": 0.06, "e23": 0.04, "e25": 0.01, "e34": 0.02, "e36": 0.02}, "d_pC_per_N": null, "elastic_constants_GPa": {"C11": 43.0, "C12": 24.2, "C13": 17.8, "C22": 34.2, "C23": 14.0, "C33": 33.0, "C44": 11.0, "C55": 8.9, "C66": 10.3, "C15": 3.8, "C25": 1.6, "C35": -0.2, "C46": 1.3}}, "ground_state": {"method": "r²SCAN+rVV10", "program": "dft", "energy_above_hull_meV_per_atom": 155, "magnetic_order": "none"}, "notes_on_the_results": {"notes": ["Strain coefficients, for a free crystal, as calculated but too unsure to count: d₁₄ = 2.8, d₁₆ = −4.1, d₂₁ = −8.4, d₂₂ = 6.3, d₂₃ = 3.2, d₂₅ = 3.5, d₃₄ = 1.4 and d₃₆ = 1.9 pC/N.", "The longitudinal e is largest in size along (x, y, z) = (−0.84, 0.51, 0.15), at −0.08 C/m². Of that, 0.00 comes from the electrons with the atoms held, and −0.08 from the atoms' shifts, to which the vibration at 211 cm⁻¹ (26% O, 21% N, 19% Cl, 18% C and 15% H, by kinetic energy) gives −0.05.", "A plate's most nearly longitudinal thickness vibration has a coupling k² of up to 0.4%, with the plate's normal along (x, y, z) = (−0.82, 0.52, 0.25). Along it, the static permittivity with the cell held is 4.7, and the stiffness against stretching is 39 GPa. A shear thickness vibration's k² is too unsure to count as a result, since a small error in the forces would change it by more than a quarter.", "In a film that its substrate holds in the plane, the transverse coefficient e₃₁,f, which is the charge on its faces for a stretch in the plane, is up to 0.18 C/m² in size, with the film's normal along b. The harvesting figure e₃₁,f²/ε is up to 0.8 GPa, with the normal along b, where the film's relative permittivity is 4.8.", "The strain coefficients d are too unsure to count one by one, since together they would change by more than a quarter with C₁₁, C₂₂, … C₆₆ each 1 GPa stiffer and the vibrations stiffer by their likely error. Most of that change comes from the vibrations, the lowest of which is at 60 cm⁻¹. So stiffened, the largest longitudinal d would be 3.8 pC/N, a plate's largest voltage coefficient g would be 91.9 mV m/N and the largest shear coefficient would be 8.6 pC/N. The hydrostatic coefficient is too unsure to count as a result, since a small error in the forces would change it by more than a quarter. The least principal strain coefficient for a field along the polar axis is too unsure to count as a result, since a small error in the forces would change it by more than a quarter.", "Those oversensitive figures came out as follows: the shear k² 2.3%, the largest longitudinal d 6.3 pC/N, a plate's largest g 142.6 mV m/N, the largest shear coefficient 12.5 pC/N, the hydrostatic coefficient 1.0 pC/N and the least principal strain coefficient −6.3 pC/N.", "The remaining notes are on the crystal's structure and ground state.", "Another structure of this formula, a measured one (COD 2022065) in space group P2_1 too, made of separate Cl and C₆H₁₆O₃N₂ groups whose atoms are bonded differently, lies 34 meV per atom below the crystal."]}, "run_times": {"this_property": ["r²SCAN+rVV10 finite-difference Γ-point phonons with their ground state (58 atoms, 20 k-points): 73 min on 16 vCPUs (AMD EPYC).", "r²SCAN DFPT permittivity and Born charges with their ground state (58 atoms, 20 k-points): 3.0 min on 16 vCPUs (Intel Xeon).", "r²SCAN+rVV10 single point with Berry-phase polarisation, 9 runs (58 atoms, 48 k-points): 40 s to 2.1 min each on 16 vCPUs, summing to 13 min.", "Together these used 24 vCPU-hours."]}}